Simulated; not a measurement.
{"formula": "Ca2Au2Pb", "space_group": "P4/mbm", "property": "plasma frequency and Fermi velocity", "method": {"name": "r²SCAN", "program": "The DFT code and BoltzTraP2 26.3.1", "known_error": "In our tests on 28 metals, its plasma frequencies missed the measured ones by 13% in the median and were mostly too high, most of all in the magnets Fe and FeSn, at 1.7 and 2.6 times the measured."}, "notes": ["BoltzTraP2 interpolated the bands from 1377 irreducible k-points. The sums over the Fermi surface are at 300 K, without spin–orbit coupling. The plasma frequency is Drude's, unscreened. All electrons are taken to have one mean free path λ, which isn't calculated. Correlations that make electrons heavier are left out."], "values": {"plasma_frequency_eV": 5.15, "rms_fermi_velocity_1e5_m_per_s": 8.44, "resistivity_times_mean_free_path_1e-16_ohm_m2": 16.5, "lowest_plasma_frequency_eV": 4.62, "highest_plasma_frequency_eV": 6.08, "resistivity_times_mean_free_path_along_best_axis_1e-16_ohm_m2": 12.2, "resistivity_times_mean_free_path_along_worst_axis_1e-16_ohm_m2": 20.2}, "structure": {"cell": {"a": 8.086, "c": 3.808}, "sites": [["Ca", "4g", 0.1738, 0.6738, 0], ["Au", "4h", 0.3771, 0.8771, 0.5], ["Pb", "2b", 0, 0, 0.5]], "relaxed_in": "r²SCAN", "starting_structure": "a measured one from the Crystallography Open Database"}, "ground_state": {"method": "r²SCAN", "program": "dft", "energy_above_hull_meV_per_atom": 0, "magnetic_order": "none"}, "notes_on_the_results": {"notes": ["The plasma frequency is 4.62 eV in the ab plane and 6.08 along c, with a root mean square of 5.15. On their own k-mesh, these sums have 0.35 states per eV and atom at the Fermi level.", "The resistivity times λ is 20.2 × 10⁻¹⁶ Ω m² in the ab plane and 12.2 along c, with a harmonic mean of 16.5."]}, "run_times": {"this_property": ["r²SCAN single point with band energies (10 atoms, 180 k-points, bands at 42 k-points): 27 s on 4 vCPUs (AMD EPYC).", "r²SCAN single point with band energies, 9 runs (10 atoms, 180 k-points): from 13 s (bands at 96 k-points) to 38 s (bands at 320 k-points) on 16 vCPUs (AMD EPYC), summing to 3.1 min.", "BoltzTraP2, band interpolation and Boltzmann transport, 5 runs (10 atoms, 6 bands): from 6 s (42 irreducible k-points) to 22 s (1,377 irreducible k-points) on 4 vCPUs (Intel Xeon), summing to 62 s.", "Together these used 56 vCPU-minutes."]}}